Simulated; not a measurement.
{"formula": "BaCoNb2O8", "space_group": "P-1", "property": "effective masses", "method": {"name": "r²SCAN+U without spin–orbit coupling or phonons, as the bare bands' conductivity masses, averaged over each edge's carriers at 300 K", "program": "The DFT code and BoltzTraP2 26.3.1"}, "notes": ["A carrier's mass is the harmonic mean over directions.", "The distance to the next band is the least at one k-point, among the states within 0.1 eV of the edge.", "The moments are held in their order, which a real crystal may have lost at 300 K. Another order, even of nearly the same energy, can halve or double a heavy mass.", "Values are capped at 50 mₑ. A heavier mass is only rough, and the interpolation's noise can make it far too light.", "These masses can depend strongly on the U, and with the same U two codes differed by a quarter in one of our tests. Real carriers in such a crystal may hop as small polarons, which are left out.", "The remaining notes are on the crystal's structure and ground state.", "In our tests on oxides, the gap in r²SCAN with a U missed measured ones by 0.5 eV on average, and was about as often too wide as too narrow.", "r²SCAN+U can choose the wrong magnetic order, or give one to a crystal that really has none."], "caution": "Some of these results are doubtful; see the notes after them.", "structure": {"cell": {"a": 4.931, "b": 5.415, "c": 7.437, "alpha": 81.2, "beta": 84.14, "gamma": 63.69}, "sites": [["Ba", "1a", 0, 0, 0], ["Co", "1b", 0, 0, 0.5], ["Nb", "2i", 0.2728, 0.4334, 0.6568], ["O", "2i", 0.0208, 0.2562, 0.6357], ["O", "2i", 0.0503, 0.208, 0.2929], ["O", "2i", 0.4089, 0.7445, 0.5296], ["O", "2i", 0.4096, 0.2982, 0.8791]], "relaxed_in": "r²SCAN+U (U = 2.3 eV on Co)", "starting_structure": "a calculated one from the Alexandria database"}, "values": {"electron_mass_mₑ": 26, "electron_masses_by_direction_mₑ": {"along b": 9.3, "at 7° from [10−1]": "over 50", "at 29° from the normal to the bc plane": "over 50"}, "electron_density_of_states_mass_mₑ": 14, "effective_density_of_conduction_states_at_300_K_per_cm3": 1.3e+21, "distance_to_the_next_conduction_band_of_its_spin_eV": 0.14, "hole_mass_mₑ": 12, "hole_masses_by_direction_mₑ": {"at 8° from [1−10]": 6.6, "at 11° from [110]": 15, "at 11° from the normal to the ab plane": 42}, "hole_density_of_states_mass_mₑ": 15, "effective_density_of_valence_states_at_300_K_per_cm3": 1.5e+21, "distance_to_the_next_valence_band_of_its_spin_eV": 0.0}, "ground_state": {"method": "r²SCAN+U", "program": "dft", "energy_above_hull_meV_per_atom": 147, "magnetic_order": "antiferromagnetic", "kind_of_order_is_decided_in_this_method": false}, "notes_on_the_results": {"notes": ["Electrons: 9.32 mₑ along b, 190 at 7° from [10−1] and 720 at 29° from the normal to the bc plane, with a harmonic mean of 26.3. Their density-of-states mass, with all bands and valleys, is 13.9 mₑ. At the edge's own wavevector, the next band of its spin lies 0.18 eV higher. Among the states within 0.1 eV of the edge, that vertical distance falls to about 0.14 eV.", "The magnetic cell is twice as large as the crystal's primitive cell. That folds the bands, so the next band can be the same one, brought from another wavevector.", "The remaining notes are on the crystal's structure and ground state.", "The magnetic order is undecided, since the lowest states are too close to rank with confidence.", "The gap depends on the order: in r²SCAN+U and on the same k-points, another state, with a net moment of 1.0 μB per formula unit, has a gap that is 0.12 eV narrower."], "on_the_method": {"known_error": "We have no test on magnets or on bands as narrow as its electrons' and holes', whose masses depend strongly on the functional and the U, and whose real carriers often hop as small polarons."}}, "run_times": {"this_property": ["r²SCAN+U single point with band energies, 6 runs (24 atoms, 140 k-points, spin-polarised): from 44 s (bands at 1 k-point) to 1.7 min (bands at 320 k-points) on 16 vCPUs (AMD EPYC), summing to 7.6 min.", "BoltzTraP2, band interpolation and Boltzmann transport (24 atoms, 20 bands, 424 irreducible k-points): 13 s on 4 vCPUs (Intel Xeon).", "Together these used 2.0 vCPU-hours."]}}